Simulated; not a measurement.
{"formula": "Ca2CuGe3", "space_group": "Pmm2", "property": "plasma frequency and Fermi velocity", "method": {"name": "r²SCAN", "program": "Our DFT code and BoltzTraP2 26.3.1", "known_error": "In our tests on 28 metals, its plasma frequencies missed the measured ones by 13% in the median and were mostly too high, most of all in the magnets Fe and FeSn, at 1.7 and 2.6 times the measured."}, "notes": ["BoltzTraP2 interpolated the bands from 680 irreducible k-points. The sums over the Fermi surface are at 300 K, without spin–orbit coupling. The plasma frequency is Drude's, unscreened. All electrons are taken to have one mean free path λ, which isn't calculated. Correlations that make electrons heavier are left out."], "values": {"plasma_frequency_eV": 3.2, "rms_fermi_velocity_1e5_m_per_s": 5.59, "resistivity_times_mean_free_path_1e-16_ohm_m2": 28.5, "lowest_plasma_frequency_eV": 2.85, "highest_plasma_frequency_eV": 3.43, "resistivity_times_mean_free_path_along_best_axis_1e-16_ohm_m2": 25.9, "resistivity_times_mean_free_path_along_worst_axis_1e-16_ohm_m2": 34.8}, "structure": {"cell": {"a": 4.178, "b": 4.336, "c": 7.132}, "sites": [["Ca", "1a", 0, 0, 0], ["Ca", "1c", 0.5, 0, 0.4971], ["Cu", "1b", 0, 0.5, 0.3204], ["Ge", "1b", 0, 0.5, 0.6469], ["Ge", "1d", 0.5, 0.5, 0.1809], ["Ge", "1d", 0.5, 0.5, 0.8386]], "relaxed_in": "r²SCAN", "starting_structure": "a calculated one from the Alexandria database"}, "ground_state": {"method": "r²SCAN", "program": "our DFT code", "energy_above_hull_meV_per_atom": 40, "magnetic_order": "none"}, "repeats": [{"of": "a sum over the Fermi surface", "report": ["Fermi surface at 300 K, on the structure that our DFT code relaxed, by BoltzTraP2 on VASP's bands in r²SCAN without spin–orbit coupling.", "The plasma frequency is 3.43 eV along b, 3.29 along a and 2.85 along c, with a root mean square of 3.20. The root-mean-square velocity is 5.60 × 10⁵ m/s. On its own k-mesh and at 300 K, this sum has 0.27 states per eV and atom at the Fermi level.", "With one mean free path for all electrons, the resistivity times that path is 26.1 × 10⁻¹⁶ Ω m² along a, 26.4 along b and 34.9 along c, with a harmonic mean of 28.6.", "Each run chooses its own uniform k-mesh, which here has 4,320 points, so part of any difference from another run may be the mesh's."], "run_times": {"this_calculation": ["BoltzTraP2, band interpolation and Boltzmann transport, 3 runs (6 atoms, 3 bands): from 5 s (108 irreducible k-points) to 9 s (680 irreducible k-points) on 4 vCPUs (AMD EPYC), summing to 20 s."]}}], "notes_on_the_results": {"notes": ["The plasma frequency is 3.43 eV along b, 3.30 along a and 2.85 along c, with a root mean square of 3.20. On their own k-mesh, these sums have 0.27 states per eV and atom at the Fermi level.", "The resistivity times λ is 25.9 × 10⁻¹⁶ Ω m² along a, 26.4 along b and 34.8 along c, with a harmonic mean of 28.5.", "The remaining notes are on the crystal's structure and ground state.", "The crystal lies 40 meV per atom above another structure of this formula, one from Alexandria in space group Fmmm."]}, "run_times": {"this_property": ["Our DFT code, r²SCAN single point with band energies (6 atoms, 336 k-points, bands at 108 k-points): 31 s on 4 vCPUs (Intel Xeon).", "Our DFT code, r²SCAN single point with band energies, 4 runs (6 atoms, 336 k-points): from 7 s to 20 s (both of those: bands at 320 k-points) on 16 vCPUs, summing to 49 s.", "BoltzTraP2, band interpolation and Boltzmann transport, 3 runs (6 atoms, 3 bands): from 4 s (276 irreducible k-points) to 8 s (680 irreducible k-points) on 4 vCPUs (AMD EPYC), summing to 17 s.", "Together these used 16 vCPU-minutes."]}}